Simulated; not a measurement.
{"formula": "V4Cr3", "space_group": "Cm", "property": "Bader charges", "method": {"name": "r²SCAN, with Bader's analysis of the density", "program": "our DFT code", "known_error": "In our tests on over 100 crystals, our DFT code's and VASP's mean charges of an element differed by 0.01 e in the median, and by about 0.3 e at most, in perchlorates, where our DFT code's match a calculation with all the electrons."}, "notes": ["Sites are numbered by element in the order of the structure's list, and are given only where an element's atoms differ by 0.05 e or more.", "A Bader charge is not an oxidation state: in a salt it's usually smaller, and in an alloy it also counts how the atoms share the space.", "Our own script averages the atoms' charges, and gives any maximum of the density on a bond between two like atoms of a non-metal or metalloid to those atoms.", "Electrons between the atoms, as in an electride, count as an atom's unless the density has a maximum there.", "The remaining notes are on the crystal's structure and ground state.", "r²SCAN puts the magnetic metals Cr, Fe and Co too low in energy beside many of their compounds, so one that has been made can seem unstable, most of all where that element is among its competing phases.", "r²SCAN can give a metal moments that are too large, or that the real one lacks, and can choose the wrong order."], "values": {"mean_charges_e": {"V": 0.28, "Cr": -0.37}, "charges_of_unlike_sites_e": {"V1": 0.28, "V2": 0.39, "V3": 0.27, "V4": 0.18, "Cr1": -0.44, "Cr2": -0.4, "Cr3": -0.27}, "mean_basin_volumes_Å3": {"V": 12.0, "Cr": 13.6}}, "structure": {"cell": {"a": 9.279, "b": 2.93, "c": 6.598, "beta": 98.26}, "sites": [["V", "2a", 0, 0, 0], ["V", "2a", 0.1389, 0, 0.4288], ["V", "2a", 0.28, 0, 0.848], ["V", "2a", 0.7199, 0, 0.1436], ["Cr", "2a", 0.4273, 0, 0.2858], ["Cr", "2a", 0.5672, 0, 0.7114], ["Cr", "2a", 0.8582, 0, 0.5683]], "relaxed_in": "r²SCAN", "starting_structure": "a calculated one from the Alexandria database"}, "ground_state": {"method": "r²SCAN", "program": "our DFT code", "energy_above_hull_meV_per_atom": 42, "magnetic_order": "antiferromagnetic"}, "run_times": {"this_property": ["Our DFT code, r²SCAN single point with Bader charges (14 atoms, 576 k-points, spin-polarised): 2.0 min on 16 vCPUs (AMD EPYC)."]}}